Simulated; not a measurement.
{"material": "amorphous Sb₁₅Te₈₅", "nominal_atomic_percent": {"Sb": 15.0, "Te": 85.0}, "how_its_cells_were_made": "A learned potential (a NEP) cooled 6 melts of about 100 atoms (starting temperature 1200 K) at 0.7 to 6.3 K/ps, under 0.3 GPa, and another, PET-MAD, annealed them. VASP, in r²SCAN+rVV10 without spin, then relaxed each glass's atoms and volume at 0 K. The melts were cooled under a load, which was chosen to bring six trial glasses near their measured densities. So fast a quench leaves more disorder than a real glass has, and the composition may really crystallise or unmix.", "cells": 6, "density": {"method": "The volume that VASP's r²SCAN+rVV10 gave after the learned potential's quench.", "known_error": "It was about 4% under the measured density in 32 chalcogenide glasses and films.", "g_per_cm3": 5.84}, "thermal_conductivity": {"method": "Calculated by the harmonic theory of Allen and Feldman, in r²SCAN+rVV10 without spin, by our plane-wave PAW DFT code. That relaxed each cell's atoms again at its volume, to 0.003 eV/Å, and found its force constants by perturbation theory, at 300 eV and Γ. They were interpolated to 4×4×4 wavevectors. The long-ranged forces of the Born charges are left out in every cell, and the levels there are smeared by 0.05 eV. A mode's diffusivity sums its couplings to the others by the heat flux, and we gave that sum's delta function a Gaussian's standard deviation of 0.24 to 0.26 meV, which is four spacings of the lower half of the modes. The modes have Bose–Einstein statistics, and the structure is frozen at every temperature. Anharmonicity, the long free paths of sound waves, any electrons' heat and a film's interfaces are left out.", "known_error": "It usually reads low, and it failed its check on changes. For about 35 chalcogenide glasses and films at room temperature, it gave a median of about 0.75 of the measured value, and 0.6 to 1.15 for eight in ten. Most bulk selenides read about 0.7, as did Ge₂Sb₂Te₅, the best-measured film, while one laboratory's films and two Te-rich glasses mostly read high. It followed the changes among bulk Ge–Ga–Se glasses, but among like tellurides it did worse than assuming none. Other temperatures are unchecked, and many such glasses soften or crystallise below 600 K.", "numerical_tests": "In tests on about ten chalcogenide cells, another k-point moved the value at 300 K by up to 4%, and the recommended 500 eV by about 1% at most. Leaving out the Born charges' forces lowered it by 2 to 6%. VASP's force constants, with our own sum, gave 7% more in one cell. Twice the atoms moved GeSe₂'s by −1 ± 3%.", "cautions": ["Some of these results are doubtful; see the notes after them."], "at_300_k_w_per_m_k": 0.151, "its_standard_error_over_the_cells": 0.002, "by_cell_at_300_k_w_per_m_k": {"1": 0.151, "2": 0.147, "3": 0.144, "4": 0.154, "5": 0.16, "6": 0.147}, "thermal_diffusivity_at_300_k_mm2_per_s": 0.133, "by_temperature_w_per_m_k": {"100 K": 0.142, "150 K": 0.147, "200 K": 0.149, "250 K": 0.15, "300 K": 0.151, "400 K": 0.151, "500 K": 0.151, "600 K": 0.151}, "notes_on_the_results": {"cautions": ["In cells 2 and 5, some interpolated modes away from Γ are imaginary, and are left out.", "Cell 3: Its response to a field was very uneven, or off by over 10% by the program's estimate, so it was run again without the field.", "Cell 4: Its response to a field was very uneven, or off by over 10% by the program's estimate, so it was run again without the field.", "Cell 5: Its response to a field was very uneven, or off by over 10% by the program's estimate, so it was run again without the field."]}}, "minimum_thermal_conductivity": {"method": "Cahill and Pohl's formula, for comparison, with the speeds of sound from Voigt's averages of VASP's r²SCAN+rVV10 elastic constants. For those a learned potential proposed how the ions follow a strain.", "known_error": "It reads high. For about 35 chalcogenides, the value at 300 K was a median 1.3 times the measured one, and 1.1 to 2.1 for eight in ten. Such cells' Young's moduli average about 14% under the measured ones, so the speeds are probably a little low.", "longitudinal_and_transverse_speeds_km_per_s": [2.18, 1.13], "at_300_k_w_per_m_k": 0.22, "at_high_temperature_w_per_m_k": 0.23}, "thermodynamics": {"method": "Our harmonic sums over the same r²SCAN+rVV10 modes of our DFT code, at constant volume.", "known_error": "They weren't checked against measurements. They leave out anharmonicity, expansion, the glass transition and the configurational entropy.", "heat_capacity_j_per_g_k": {"100 K": 0.169, "150 K": 0.183, "200 K": 0.189, "250 K": 0.192, "300 K": 0.193, "400 K": 0.195, "500 K": 0.195, "600 K": 0.196}, "vibrational_entropy_at_300_k_j_per_k_and_mole_of_atoms": 51.8, "zero_point_energy_mev_per_atom": 15.9}, "vibrations": {"method": "Our sums over the same harmonic r²SCAN+rVV10 modes and Allen–Feldman diffusivities of our DFT code, with the cells pooled. A participation ratio is 1 where all atoms share a mode's energy equally.", "known_error": "They weren't checked against measurements. In four cells of various glasses, VASP's wavenumbers agreed within about 5 cm⁻¹ (root mean square). So small a cell describes the lowest band poorly, and overstates a localised mode's participation ratio.", "columns": ["per cent of the modes", "their mean diffusivity in mm²/s", "per cent of the conductivity at 300 K", "their mean participation ratio at Γ"], "by_wavenumber_per_cm": {"0 to 20": [4.3, 0.457, 14.9, 0.45], "20 to 40": [14.3, 0.259, 28.2, 0.52], "40 to 60": [17.5, 0.179, 23.8, 0.5], "60 to 80": [17.0, 0.127, 16.4, 0.43], "80 to 100": [10.6, 0.078, 6.2, 0.29], "100 to 120": [7.8, 0.048, 2.8, 0.18], "120 to 140": [9.6, 0.049, 3.4, 0.24], "140 to 160": [11.5, 0.039, 3.2, 0.22], "160 to 180": [7.3, 0.018, 1.0, 0.12], "180 to 200": [0.2, 0.0, 0.0, 0.02]}}, "notes_on_the_results": {"remarks": ["3 of the 6 melts showed Bragg peaks at first, and ended amorphous only when cooled again, faster."]}, "run_times": ["r²SCAN+rVV10 relaxation, perturbation theory and Allen–Feldman sums in our DFT code, 6 runs (97 to 104 atoms): 2,849 to 3,958 s each on 16 vCPUs (AMD EPYC).", "r²SCAN+rVV10 relaxation, perturbation theory with a field and Allen–Feldman sums in our DFT code, 3 runs (97 to 104 atoms): 3,168 to 4,867 s each on 16 vCPUs (AMD EPYC)."]}